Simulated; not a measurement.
{"material": "Si₀.₅₉₃₇₅Ge₀.₄₀₆₂₅/Si₀.₉₃₇₅Sn₀.₀₆₂₅ on Si₀.₇₁₈₇₅Ge₀.₂₈₁₂₅(001)", "family": "junctions of silicon, germanium and tin", "design": {"substrate": "Si0.71875Ge0.28125", "face": "001", "first": "Si0.59375Ge0.40625", "second": "Si0.9375Sn0.0625"}, "junction": "Si₀.₅₉₃₇₅Ge₀.₄₀₆₂₅/Si₀.₉₃₇₅Sn₀.₀₆₂₅ on Si₀.₇₁₈₇₅Ge₀.₂₈₁₂₅(001)", "substrate": "Si0.71875Ge0.28125", "face": "001", "method": "VASP. Each layer is strained to the substrate's lattice and relaxed in r²SCAN+rVV10. Its band edges are HSE06's, plus the shift that spin–orbit coupling gives the valence edge in r²SCAN. A superlattice of the two, relaxed in r²SCAN, lines them up. An alloy's conduction edge is the centre of its lowest unfolded valley. Its valence edge comes from the centre of its cell's three top levels, split again by the standard three-band formula, with its parents' calculated splitting under this strain and the cell's own strength of spin–orbit coupling.", "check_against_measurements": {"summary": "Against 19 measured junctions on (001), the barrier for holes missed by 0.10 eV on average, which passed narrowly. Most were measured by only one laboratory each, 17 have pure silicon as one side, and only three differ in tin, by up to 10%. The four barriers for electrons all join silicon to alloys with at most 35% germanium, so those in germanium-rich or tin alloys are unchecked, as are junctions of germanium with its tin alloys, the (110) face and the gaps.", "properties": {"barrier for holes": {"bar": "met", "least_change_taken_as_resolved": "0.2 eV"}, "barrier for electrons": {"bar": "missed, with only four measured junctions against the six needed, though those were 0.05 eV off on average", "least_change_taken_as_resolved": "0.2 eV"}}}, "limits": "The atoms are at rest and the interfaces abrupt. Each layer is taken as coherent and uniform, whether or not it could be grown so. This method's gaps are mostly too small, by up to about 0.3 eV in cubic III–V compounds, 0.5 in cubic II–VI ones and 0.9 in ZnO, so it can close a narrow gap that is really open. Against the centre of the top levels in cells of 256 atoms, in r²SCAN without spin–orbit coupling, an alloy's valence edge was mostly within 0.04 eV, but up to 0.12 too low in alloys of very unlike anions, whose highest, partly localised level lay up to 0.18 above it. The small cell also mixes the valleys, so the conduction edge can lie 0.3 eV above the cell's lowest level, and is then uncertain by about 0.1.", "definition": "A barrier is the step in energy that a carrier meets in passing from the first layer into the second, as the mean of the superlattice's two interfaces. For electrons it is the second layer's conduction edge less the first's, and for holes the first layer's valence edge less the second's.", "barriers_eV": {"HSE06": {"electrons": -0.179, "holes": 0.166}, "HSE06 with spin–orbit coupling": {"electrons": -0.179, "holes": 0.175}}, "alignment_as_calculated": "of type II, with electrons in the second layer and holes in the first, whose edges lie 0.79 eV apart, though its smaller barrier is near enough to zero for the method's error to change the type", "first_layer": {"material": "Si0.59375Ge0.40625", "cell": "one special quasirandom structure of 32 atoms", "unstrained_a_by_Vegards_law_A": 5.521, "mean_strain_in_plane_percent": -0.51, "strain_along_growth_axis_percent": 0.14, "mean_tensile_stress_in_plane_GPa": -0.6, "mean_bond_lengths_A": {"Ge–Ge": 2.427, "Si–Ge": 2.392, "Si–Si": 2.353}, "band_gap_eV": {"HSE06": 1.019, "HSE06 with spin–orbit coupling": 0.967}, "HSE06_valleys_above_conduction_edge_eV": {"Δ": [0.0, 0.0, 0.03], "X": [0.12, 0.11, 0.12], "L": [0.6, 0.58, 0.6, 0.59], "Γ": [1.81]}, "splitting_of_top_two_valence_bands_from_its_parents_under_this_strain_eV": 0.04, "small_cells_own_highest_level_above_the_valence_edge_eV": 0.005, "structure_before_relaxing": {"cell_A": [[7.768, 0.0, 0.0], [0.0, 7.768, 0.0], [0.0, 0.0, 11.095]], "symbols": ["Ge", "Si", "Si", "Si", "Ge", "Ge", "Si", "Si", "Ge", "Si", "Si", "Si", "Si", "Si", "Si", "Ge", "Ge", "Si", "Ge", "Si", "Si", "Ge", "Ge", "Ge", "Si", "Si", "Si", "Ge", "Si", "Ge", "Ge", "Si"], "positions_A": [[0.0, 0.0, 0.693], [1.942, 0.0, 2.08], [1.942, 1.942, 3.467], [0.0, 1.942, 4.854], [0.0, 0.0, 6.241], [1.942, 0.0, 7.628], [1.942, 1.942, 9.015], [0.0, 1.942, 10.401], [0.0, 3.884, 0.693], [1.942, 3.884, 2.08], [1.942, 5.826, 3.467], [0.0, 5.826, 4.854], [0.0, 3.884, 6.241], [1.942, 3.884, 7.628], [1.942, 5.826, 9.015], [0.0, 5.826, 10.401], [3.884, 0.0, 0.693], [5.826, 0.0, 2.08], [5.826, 1.942, 3.467], [3.884, 1.942, 4.854], [3.884, 0.0, 6.241], [5.826, 0.0, 7.628], [5.826, 1.942, 9.015], [3.884, 1.942, 10.401], [3.884, 3.884, 0.693], [5.826, 3.884, 2.08], [5.826, 5.826, 3.467], [3.884, 5.826, 4.854], [3.884, 3.884, 6.241], [5.826, 3.884, 7.628], [5.826, 5.826, 9.015], [3.884, 5.826, 10.401]]}, "structure_after_relaxing": {"cell_A": [[7.768, 0.0, 0.0], [0.0, 7.768, 0.0], [0.0, 0.0, 11.057]], "symbols": ["Ge", "Si", "Si", "Si", "Ge", "Ge", "Si", "Si", "Ge", "Si", "Si", "Si", "Si", "Si", "Si", "Ge", "Ge", "Si", "Ge", "Si", "Si", "Ge", "Ge", "Ge", "Si", "Si", "Si", "Ge", "Si", "Ge", "Ge", "Si"], "positions_A": [[0.015, 0.026, 0.717], [1.939, 0.003, 2.129], [1.953, 1.95, 3.461], [0.032, 1.974, 4.821], [0.014, -0.007, 6.166], [1.968, 0.0, 7.622], [1.922, 1.974, 8.98], [0.029, 1.947, 10.363], [0.01, 3.859, 0.723], [1.966, 3.883, 2.103], [1.922, 5.82, 3.44], [0.009, 5.793, 4.8], [0.038, 3.891, 6.188], [1.94, 3.883, 7.593], [1.974, 5.793, 8.974], [0.033, 5.822, 10.354], [3.87, -0.031, 0.724], [5.83, -0.02, 2.098], [5.815, 1.953, 3.467], [3.851, 1.946, 4.849], [3.87, 0.025, 6.191], [5.8, 0.004, 7.569], [5.848, 1.951, 9.001], [3.853, 1.975, 10.39], [3.873, 3.912, 0.728], [5.802, 3.905, 2.073], [5.847, 5.815, 3.445], [3.877, 5.823, 4.827], [3.848, 3.86, 6.21], [5.83, 3.879, 7.539], [5.791, 5.816, 8.993], [3.85, 5.793, 10.383]]}}, "second_layer": {"material": "Si0.9375Sn0.0625", "cell": "one special quasirandom structure of 32 atoms", "unstrained_a_by_Vegards_law_A": 5.5, "mean_strain_in_plane_percent": -0.13, "strain_along_growth_axis_percent": 0.04, "mean_tensile_stress_in_plane_GPa": -0.2, "mean_bond_lengths_A": {"Si–Si": 2.361, "Si–Sn": 2.523}, "band_gap_eV": {"HSE06": 1.006, "HSE06 with spin–orbit coupling": 0.963}, "HSE06_valleys_above_conduction_edge_eV": {"Δ": [0.02, 0.02, 0.0], "X": [0.16, 0.12, 0.09], "L": [0.94, 0.96, 0.96, 0.94], "Γ": [2.0]}, "splitting_of_top_two_valence_bands_from_its_parents_under_this_strain_eV": 0.011, "small_cells_own_highest_level_above_the_valence_edge_eV": 0.035, "structure_before_relaxing": {"cell_A": [[7.768, 0.0, 0.0], [0.0, 7.768, 0.0], [0.0, 0.0, 11.013]], "symbols": ["Si", "Si", "Si", "Si", "Si", "Si", "Si", "Si", "Si", "Si", "Si", "Si", "Si", "Si", "Si", "Si", "Si", "Si", "Si", "Si", "Si", "Sn", "Si", "Si", "Si", "Si", "Si", "Si", "Si", "Si", "Si", "Sn"], "positions_A": [[0.0, 0.0, 0.688], [1.942, 0.0, 2.065], [1.942, 1.942, 3.442], [0.0, 1.942, 4.818], [0.0, 0.0, 6.195], [1.942, 0.0, 7.572], [1.942, 1.942, 8.948], [0.0, 1.942, 10.325], [0.0, 3.884, 0.688], [1.942, 3.884, 2.065], [1.942, 5.826, 3.442], [0.0, 5.826, 4.818], [0.0, 3.884, 6.195], [1.942, 3.884, 7.572], [1.942, 5.826, 8.948], [0.0, 5.826, 10.325], [3.884, 0.0, 0.688], [5.826, 0.0, 2.065], [5.826, 1.942, 3.442], [3.884, 1.942, 4.818], [3.884, 0.0, 6.195], [5.826, 0.0, 7.572], [5.826, 1.942, 8.948], [3.884, 1.942, 10.325], [3.884, 3.884, 0.688], [5.826, 3.884, 2.065], [5.826, 5.826, 3.442], [3.884, 5.826, 4.818], [3.884, 3.884, 6.195], [5.826, 3.884, 7.572], [5.826, 5.826, 8.948], [3.884, 5.826, 10.325]]}, "structure_after_relaxing": {"cell_A": [[7.768, 0.0, 0.0], [0.0, 7.768, 0.0], [0.0, 0.0, 11.005]], "symbols": ["Si", "Si", "Si", "Si", "Si", "Si", "Si", "Si", "Si", "Si", "Si", "Si", "Si", "Si", "Si", "Si", "Si", "Si", "Si", "Si", "Si", "Sn", "Si", "Si", "Si", "Si", "Si", "Si", "Si", "Si", "Si", "Sn"], "positions_A": [[0.001, 0.003, 0.686], [1.925, 0.02, 2.089], [1.923, 1.961, 3.439], [0.017, 1.959, 4.785], [0.11, 0.015, 6.063], [1.918, 0.022, 7.529], [1.937, 1.947, 8.941], [0.017, 1.962, 10.346], [0.024, 3.882, 0.714], [1.926, 3.867, 2.093], [1.942, 5.808, 3.413], [0.017, 5.805, 4.784], [0.002, 3.86, 6.164], [1.922, 3.867, 7.537], [1.828, 5.828, 8.834], [0.029, 5.806, 10.34], [3.885, 0.116, 0.785], [5.845, 0.02, 2.09], [5.844, 1.942, 3.465], [3.864, 1.959, 4.789], [3.768, -0.001, 6.093], [5.84, 0.02, 7.543], [5.824, 2.056, 9.048], [3.862, 1.966, 10.353], [3.869, 3.774, 0.815], [5.847, 3.867, 2.094], [5.825, 5.828, 3.439], [3.864, 5.807, 4.788], [3.882, 3.883, 6.192], [5.846, 3.856, 7.543], [5.95, 5.703, 8.941], [3.864, 5.812, 10.34]]}}, "superlattice_before_relaxing": {"cell_A": [[7.768, 0.0, 0.0], [0.0, 7.768, 0.0], [0.0, 0.0, 33.093]], "symbols": ["Ge", "Si", "Si", "Si", "Ge", "Ge", "Si", "Si", "Ge", "Si", "Si", "Si", "Si", "Si", "Si", "Ge", "Ge", "Si", "Ge", "Si", "Si", "Ge", "Ge", "Ge", "Si", "Si", "Si", "Ge", "Si", "Ge", "Ge", "Si", "Ge", "Si", "Si", "Si", "Ge", "Si", "Si", "Si", "Ge", "Si", "Ge", "Si", "Si", "Si", "Si", "Ge", "Si", "Si", "Si", "Si", "Si", "Si", "Si", "Si", "Si", "Si", "Si", "Si", "Si", "Si", "Si", "Si", "Si", "Si", "Si", "Si", "Si", "Sn", "Si", "Si", "Si", "Si", "Si", "Si", "Si", "Si", "Si", "Sn", "Si", "Si", "Si", "Si", "Si", "Si", "Si", "Si", "Si", "Si", "Si", "Si", "Si", "Si", "Si", "Si"], "positions_A": [[0.015, 0.026, 0.717], [1.939, 0.003, 2.129], [1.953, 1.95, 3.461], [0.032, 1.974, 4.821], [0.014, 7.761, 6.166], [1.968, 0.0, 7.622], [1.922, 1.974, 8.98], [0.029, 1.947, 10.363], [0.01, 3.859, 0.723], [1.966, 3.883, 2.103], [1.922, 5.82, 3.44], [0.009, 5.793, 4.8], [0.038, 3.891, 6.188], [1.94, 3.883, 7.593], [1.974, 5.793, 8.974], [0.033, 5.822, 10.354], [3.87, 7.738, 0.724], [5.83, 7.748, 2.098], [5.815, 1.953, 3.467], [3.851, 1.946, 4.849], [3.87, 0.025, 6.191], [5.8, 0.004, 7.569], [5.848, 1.951, 9.001], [3.853, 1.975, 10.39], [3.873, 3.912, 0.728], [5.802, 3.905, 2.073], [5.847, 5.815, 3.445], [3.877, 5.823, 4.827], [3.848, 3.86, 6.21], [5.83, 3.879, 7.539], [5.791, 5.816, 8.993], [3.85, 5.793, 10.383], [0.015, 0.026, 11.774], [1.939, 0.003, 13.186], [1.953, 1.95, 14.518], [0.032, 1.974, 15.878], [0.01, 3.859, 11.78], [1.966, 3.883, 13.161], [1.922, 5.82, 14.497], [0.009, 5.793, 15.857], [3.87, 7.738, 11.781], [5.83, 7.748, 13.155], [5.815, 1.953, 14.525], [3.851, 1.946, 15.906], [3.873, 3.912, 11.785], [5.802, 3.905, 13.13], [5.847, 5.815, 14.502], [3.877, 5.823, 15.884], [0.001, 0.003, 17.272], [1.925, 0.02, 18.675], [1.923, 1.961, 20.025], [0.017, 1.959, 21.371], [0.11, 0.015, 22.649], [1.918, 0.022, 24.115], [1.937, 1.947, 25.527], [0.017, 1.962, 26.932], [0.024, 3.882, 17.3], [1.926, 3.867, 18.679], [1.942, 5.808, 19.999], [0.017, 5.805, 21.37], [0.002, 3.86, 22.75], [1.922, 3.867, 24.123], [1.828, 5.828, 25.42], [0.029, 5.806, 26.926], [3.885, 0.116, 17.371], [5.845, 0.02, 18.676], [5.844, 1.942, 20.051], [3.864, 1.959, 21.375], [3.768, 7.767, 22.679], [5.84, 0.02, 24.129], [5.824, 2.056, 25.634], [3.862, 1.966, 26.939], [3.869, 3.774, 17.401], [5.847, 3.867, 18.68], [5.825, 5.828, 20.025], [3.864, 5.807, 21.374], [3.882, 3.883, 22.778], [5.846, 3.856, 24.129], [5.95, 5.703, 25.527], [3.864, 5.812, 26.926], [0.001, 0.003, 28.277], [1.925, 0.02, 29.68], [1.923, 1.961, 31.03], [0.017, 1.959, 32.376], [0.024, 3.882, 28.305], [1.926, 3.867, 29.683], [1.942, 5.808, 31.004], [0.017, 5.805, 32.375], [3.885, 0.116, 28.376], [5.845, 0.02, 29.681], [5.844, 1.942, 31.055], [3.864, 1.959, 32.38], [3.869, 3.774, 28.406], [5.847, 3.867, 29.684], [5.825, 5.828, 31.03], [3.864, 5.807, 32.378]]}, "superlattice_after_relaxing": {"cell_A": [[7.768, 0.0, 0.0], [0.0, 7.768, 0.0], [0.0, 0.0, 33.093]], "symbols": ["Ge", "Si", "Si", "Si", "Ge", "Ge", "Si", "Si", "Ge", "Si", "Si", "Si", "Si", "Si", "Si", "Ge", "Ge", "Si", "Ge", "Si", "Si", "Ge", "Ge", "Ge", "Si", "Si", "Si", "Ge", "Si", "Ge", "Ge", "Si", "Ge", "Si", "Si", "Si", "Ge", "Si", "Si", "Si", "Ge", "Si", "Ge", "Si", "Si", "Si", "Si", "Ge", "Si", "Si", "Si", "Si", "Si", "Si", "Si", "Si", "Si", "Si", "Si", "Si", "Si", "Si", "Si", "Si", "Si", "Si", "Si", "Si", "Si", "Sn", "Si", "Si", "Si", "Si", "Si", "Si", "Si", "Si", "Si", "Sn", "Si", "Si", "Si", "Si", "Si", "Si", "Si", "Si", "Si", "Si", "Si", "Si", "Si", "Si", "Si", "Si"], "positions_A": [[-0.005, -0.012, 0.708], [1.944, -0.001, 2.097], [1.949, 1.952, 3.43], [0.037, 1.976, 4.81], [0.016, 7.759, 6.159], [1.968, 0.0, 7.627], [1.922, 1.976, 8.992], [0.033, 1.949, 10.382], [0.001, 3.898, 0.69], [1.974, 3.887, 2.061], [1.933, 5.817, 3.418], [0.014, 5.79, 4.782], [0.041, 3.891, 6.183], [1.939, 3.883, 7.597], [1.975, 5.791, 8.984], [0.036, 5.821, 10.375], [3.891, 7.763, 0.696], [5.827, 7.743, 2.105], [5.819, 1.959, 3.456], [3.847, 1.949, 4.832], [3.867, 0.029, 6.186], [5.799, 0.005, 7.571], [5.849, 1.951, 9.015], [3.851, 1.979, 10.414], [3.885, 3.89, 0.669], [5.797, 3.911, 2.054], [5.836, 5.81, 3.444], [3.872, 5.821, 4.829], [3.845, 3.856, 6.209], [5.831, 3.879, 7.543], [5.79, 5.816, 9.007], [3.846, 5.789, 10.406], [0.022, 0.028, 11.797], [1.938, 0.004, 13.228], [1.95, 1.944, 14.58], [0.015, 1.941, 15.938], [0.014, 3.858, 11.811], [1.96, 3.881, 13.215], [1.914, 5.825, 14.554], [-0.009, 5.827, 15.921], [3.863, 7.737, 11.805], [5.831, 7.749, 13.166], [5.817, 1.938, 14.553], [3.868, 1.936, 15.955], [3.869, 3.913, 11.826], [5.807, 3.904, 13.169], [5.855, 5.83, 14.525], [3.894, 5.832, 15.912], [-0.001, -0.004, 17.292], [1.94, -0.008, 18.657], [1.948, 1.973, 19.963], [0.022, 1.964, 21.311], [0.111, 0.026, 22.619], [1.914, 0.026, 24.1], [1.936, 1.947, 25.52], [0.022, 1.964, 26.932], [-0.012, 3.887, 17.278], [1.942, 3.891, 18.602], [1.941, 5.794, 19.987], [0.019, 5.801, 21.361], [0.003, 3.85, 22.728], [1.919, 3.863, 24.111], [1.826, 5.829, 25.409], [0.034, 5.804, 26.926], [3.884, 0.01, 17.313], [5.827, -0.001, 18.661], [5.819, 1.943, 20.012], [3.859, 1.963, 21.358], [3.765, 7.769, 22.665], [5.843, 0.024, 24.117], [5.825, 2.058, 25.634], [3.858, 1.972, 26.939], [3.895, 3.874, 17.29], [5.824, 3.884, 18.657], [5.824, 5.824, 20.025], [3.861, 5.802, 21.367], [3.881, 3.88, 22.771], [5.85, 3.851, 24.119], [5.952, 5.7, 25.523], [3.859, 5.808, 26.926], [0.004, 0.005, 28.276], [1.927, 0.027, 29.682], [1.918, 1.932, 31.086], [-0.006, 1.936, 32.427], [0.037, 3.88, 28.316], [1.921, 3.861, 29.737], [1.946, 5.838, 31.03], [-0.0, 5.834, 32.368], [3.885, 0.121, 28.373], [5.846, 0.024, 29.676], [5.854, 1.945, 31.058], [3.893, 1.958, 32.399], [3.856, 3.772, 28.424], [5.852, 3.864, 29.678], [5.825, 5.827, 31.014], [3.887, 5.811, 32.383]]}, "run_times": ["r²SCAN+rVV10 relaxation of a strained layer in VASP, 2 runs (32 atoms): 788 to 1,219 s each on 16 vCPUs (AMD EPYC, Intel Xeon).", "r²SCAN and HSE06 levels of a strained layer in VASP, 2 runs (32 atoms): 759 to 1,500 s each on 16 vCPUs (AMD EPYC, Intel Xeon).", "r²SCAN levels of a strained layer, without and with spin–orbit coupling, in VASP, 2 runs (32 atoms): 277 to 459 s each on 16 vCPUs (AMD EPYC, Intel Xeon).", "r²SCAN relaxation of the superlattice in VASP (96 atoms): 397 s on 60 vCPUs (Intel Xeon)."]}